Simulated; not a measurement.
{"formula": "GaS2", "space_group": "P-1", "property": "refractive index and optical absorption", "method": {"name": "r²SCAN+rVV10 by independent particles, moved to HSE06's gap, without excitons, local fields, phonons or spin–orbit coupling", "program": "dft", "known_error": "In our tests on 54 crystals with direct gaps over 1.2 eV, it missed the refractive index measured below the gap by 3% on average, while Abbe numbers were about a quarter too high, and absorption near the edge was often only half the measured."}, "notes": ["Local fields would lower the index and the absorption most for light polarised perpendicular to its layers. In our tests on four layered semiconductors, that index less the one within the layers was 0.2 to 0.6 too high, so a large birefringence may be half the real one, and a small one many times too small or of the wrong sign.", "The onsets share the error of HSE06's gap. In our tests on 150 semiconductors to which it gave 1 to 4 eV, HSE06 missed the measured gap by 0.3 eV on average, and was up to about 1 eV too narrow in ionic ones.", "Coordinates of k are in the reciprocal axes of the conventional cell.", "The remaining notes are on the crystal's structure and ground state.", "The gap in r²SCAN+rVV10 is typically 20 to 30% too narrow, by our tests."], "structure": {"cell": {"a": 3.68, "b": 5.008, "c": 7.489, "alpha": 101.25, "beta": 96.86, "gamma": 96.01}, "sites": [["Ga", "2i", 0.21, 0.4938, 0.3301], ["S", "2i", 0.1502, 0.6793, 0.0863], ["S", "2i", 0.3166, 0.775, 0.6267]], "relaxed_in": "r²SCAN+rVV10", "starting_structure": "a calculated one from the Alexandria database"}, "values": {"refractive_index_at_long_wavelengths": 2.34, "electronic_permittivity": 5.46, "refractive_index_at_589_nm": 2.46, "refractive_index_at_589_nm_by_polarisation": {"at 39° from b": 2.36, "at 49° from a": 2.42, "at 31° from c": 2.6}, "birefringence_at_long_wavelengths": 0.249, "birefringence_at_589_nm": 0.242, "abbe_number": null, "onset_of_direct_absorption_at_1_per_μm_eV": 2.43, "onset_above_band_gap_eV": 0.26, "onset_of_direct_absorption_at_10_per_μm_eV": 4.14, "direct_absorption_at_589_nm_per_μm": 0, "efficiency_of_an_ideal_solar_cell_0.5_μm_thick_by_direct_absorption_percent": 12.3}, "ground_state": {"method": "r²SCAN+rVV10", "program": "dft", "energy_above_hull_meV_per_atom": 118, "magnetic_order": "none"}, "notes_on_the_results": {"notes": ["Every transition is moved up by 0.77 eV, which makes the least direct gap 2.20 eV, as in HSE06. The band gap in HSE06 is 2.17 eV, and without phonons nothing is absorbed between the two.", "The transition across r²SCAN+rVV10's least direct gap, at the zone-boundary point k = (0, 0.5, 0), is weak: its Kane energy 2|p|²/m is 0.24 eV, as a mean over polarisations. The first transition at that point whose mean Kane energy is 1 eV or more lies 1.95 eV higher.", "Some polarisation reaches 1 per μm at 2.22 eV, and at 3.37 eV all of them do, a spread of 1.14 eV. The first polarisation lies at 10° from a and the last at 46° from a, 56° apart.", "Up to 9 eV, the mean ε₂, smoothed, has a peak of 9.8 at 5.9 eV.", "The mean index rises by 0.0826 from 656 to 486 nm, for an Abbe number of 17.7, which doesn't count, since the crystal absorbs at or near those wavelengths.", "Sunlight (AM1.5G) offers 11.2 mA/cm² above the band gap of 2.17 eV, of which a film 500 nm thick on a mirror, with no reflection at its front, absorbs 7.2. With only the radiative loss of a perfect absorber with that gap, a film's efficiency would be 12.3%."]}, "run_times": {"this_property": ["HSE06 single point with band energies (6 atoms, 144 k-points, bands at 6 k-points): 17 s on 16 vCPUs (AMD EPYC).", "r²SCAN+rVV10 single point with independent-particle optics, 2 runs (6 atoms, 140 k-points): 14 s (1 k-point for the optics, 10 empty bands) and 5.2 min (26 empty bands) on 4 vCPUs (AMD EPYC).", "Together these used 26 vCPU-minutes."]}}